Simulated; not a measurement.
{"formula": "ZnBeTe2", "space_group": "Cm", "property": "infrared spectrum", "method": {"name": "r²SCAN+rVV10, from the harmonic vibrations at Γ and the Born charges, with the response to a field in r²SCAN", "program": "dft", "known_error": "In our tests of r²SCAN on 200 measured infrared and Raman lines of 41 crystals, half of the frequencies were within 1.6% and nine in ten within 7%, soft ones worst, but no intensity was compared with a measurement."}, "notes": ["By symmetry, the optical modes are 14A′ + 7A″, seen in both Raman and infrared spectra.", "Only a few kinds of bond are examined in naming a mode's motion, so it may also stretch others.", "The lines are at their harmonic, transverse frequencies. Stability away from Γ wasn't calculated. Intensities are areas, averaged over directions and for a mole of the formula as it's written. A relative one has the largest as 100. Brackets give the direction of the field that is absorbed. Only the main shares of the kinetic energy are given.", "The values leave out spin–orbit coupling.", "The remaining notes are on the crystal's structure and ground state.", "The gap in r²SCAN+rVV10 is typically 20 to 30% too narrow, by our tests.", "With spin–orbit coupling a gap in r²SCAN+rVV10 is usually too narrow, so it needn't be nearer the real one than the gap without."], "values": {"infrared_active_lines": 21, "strongest_line_cm-1": 412, "its_intensity_km_per_mol": 267, "total_intensity_km_per_mol": 1063, "highest_polar_longitudinal_frequency_cm-1": 476, "lines": [{"frequency_cm-1": 49, "symmetry": "A″ (∥ b)", "relative_intensity": 0, "raman_active": true, "kinetic_energy": "Te 63%, Zn 36%"}, {"frequency_cm-1": 54, "symmetry": "A′ (⊥ b)", "relative_intensity": 0, "raman_active": true, "kinetic_energy": "Te 72%, Zn 26%"}, {"frequency_cm-1": 70, "symmetry": "A″ (∥ b)", "relative_intensity": 1, "raman_active": true, "kinetic_energy": "Te 77%, Zn 20%"}, {"frequency_cm-1": 78, "symmetry": "A″ (∥ b)", "relative_intensity": 0, "raman_active": true, "kinetic_energy": "Te 91%"}, {"frequency_cm-1": 90, "symmetry": "A′ (⊥ b)", "relative_intensity": 0, "raman_active": true, "kinetic_energy": "Te 66%, Zn 33%"}, {"frequency_cm-1": 95, "symmetry": "A′ (⊥ b)", "relative_intensity": 2, "raman_active": true, "kinetic_energy": "Te 77%, Zn 20%"}, {"frequency_cm-1": 135, "symmetry": "A′ (⊥ b)", "relative_intensity": 0, "raman_active": true, "kinetic_energy": "Te 88%"}, {"frequency_cm-1": 137, "symmetry": "A′ (⊥ b)", "relative_intensity": 0, "raman_active": true, "kinetic_energy": "Te 93%"}, {"frequency_cm-1": 152, "symmetry": "A′ (⊥ b)", "relative_intensity": 0, "raman_active": true, "kinetic_energy": "Te 98%"}, {"frequency_cm-1": 184, "symmetry": "A′ (⊥ b)", "relative_intensity": 15, "raman_active": true, "kinetic_energy": "Zn 63%, Te 36%"}, {"frequency_cm-1": 185, "symmetry": "A″ (∥ b)", "relative_intensity": 10, "raman_active": true, "kinetic_energy": "Zn 59%, Te 41%"}, {"frequency_cm-1": 186, "symmetry": "A′ (⊥ b)", "relative_intensity": 7, "raman_active": true, "kinetic_energy": "Zn 60%, Te 40%"}, {"frequency_cm-1": 188, "symmetry": "A″ (∥ b)", "relative_intensity": 12, "raman_active": true, "kinetic_energy": "Zn 60%, Te 39%"}, {"frequency_cm-1": 192, "symmetry": "A′ (⊥ b)", "relative_intensity": 17, "raman_active": true, "kinetic_energy": "Zn 68%, Te 32%"}, {"frequency_cm-1": 194, "symmetry": "A′ (⊥ b)", "relative_intensity": 14, "raman_active": true, "kinetic_energy": "Zn 69%, Te 31%"}, {"frequency_cm-1": 400, "symmetry": "A″ (∥ b)", "relative_intensity": 17, "raman_active": true, "kinetic_energy": "Be 94%", "motion": "stretches Be–Te"}, {"frequency_cm-1": 412, "symmetry": "A″ (∥ b)", "relative_intensity": 100, "raman_active": true, "kinetic_energy": "Be 94%", "motion": "stretches Be–Te"}, {"frequency_cm-1": 432, "symmetry": "A′ (⊥ b)", "relative_intensity": 69, "raman_active": true, "kinetic_energy": "Be 95%", "motion": "stretches Be–Te"}, {"frequency_cm-1": 448, "symmetry": "A′ (⊥ b)", "relative_intensity": 50, "raman_active": true, "kinetic_energy": "Be 96%", "motion": "stretches Be–Te"}, {"frequency_cm-1": 453, "symmetry": "A′ (⊥ b)", "relative_intensity": 64, "raman_active": true, "kinetic_energy": "Be 97%", "motion": "stretches Be–Te"}, {"frequency_cm-1": 467, "symmetry": "A′ (⊥ b)", "relative_intensity": 17, "raman_active": true, "kinetic_energy": "Be 98%", "motion": "stretches Be–Te"}]}, "structure": {"cell": {"a": 13.708, "b": 4.135, "c": 7.194, "beta": 99.76}, "sites": [["Zn", "2a", 0, 0, 0], ["Zn", "2a", 0.2452, 0, 0.7389], ["Be", "2a", 0.4945, 0, 0.4875], ["Be", "2a", 0.7491, 0, 0.249], ["Te", "2a", 0.1941, 0, 0.074], ["Te", "2a", 0.439, 0, 0.7916], ["Te", "2a", 0.6757, 0, 0.5368], ["Te", "2a", 0.9306, 0, 0.3193]], "relaxed_in": "r²SCAN+rVV10", "starting_structure": "a calculated one from the Alexandria database"}, "ground_state": {"method": "r²SCAN+rVV10", "program": "dft", "energy_above_hull_meV_per_atom": 12, "magnetic_order": "none"}, "notes_on_the_results": {"notes": ["The Born charges, as means over directions and each element's atoms, are 1.92 for Zn, 1.53 for Be and −1.73 for Te."]}, "run_times": {"this_property": ["r²SCAN+rVV10 finite-difference Γ-point phonons with their ground state (8 atoms, 80 k-points): 85 s on 16 vCPUs (AMD EPYC).", "r²SCAN DFPT permittivity and Born charges with their ground state (8 atoms, 80 k-points, further k-points of its own for the field's response): 41 s on 16 vCPUs (AMD EPYC).", "Together these used 34 vCPU-minutes."]}}